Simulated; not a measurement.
{"formula": "ScW4O12", "space_group": "C2/m", "property": "magnetic moments under pressure", "method": {"name": "r²SCAN+U (U = 3 eV on W), from cells of slightly less and more volume with the shape and atoms relaxed, at 0 K", "program": "dft", "known_error": "In our tests of r²SCAN on three strongly magnetic metals, the net moment's fall with pressure was within 12% of the measured one in two of them, but three times too small in YFe₂, and in 29 crystals whose d ln m/d ln V was 1 or more, another meta-GGA found no magnetic order in half, and typically differed by a factor of two in the rest."}, "notes": ["The values leave out spin–orbit coupling.", "The remaining notes are on the crystal's structure and ground state.", "The magnetic orders were compared without spin–orbit coupling, which is strong on W, and can change which is lowest.", "r²SCAN+U can choose the wrong magnetic order, or give one to a crystal that really has none.", "A U can give moments to a compound with one d electron that really has none, as it does the metal SrVO₃, and VO₂, whose ions really pair."], "caution": "The crystal's structure or ground state is in some doubt; see the notes after the results.", "structure": {"cell": {"a": 10.515, "b": 7.628, "c": 7.315, "beta": 133.89}, "sites": [["Sc", "2a", 0, 0, 0], ["W", "4e", 0.25, 0.25, 0], ["W", "4f", 0.25, 0.25, 0.5], ["O", "4i", 0.2211, 0, 0.4046], ["O", "4i", 0.2367, 0, 0.045], ["O", "8j", 0.0059, 0.2532, 0.8188], ["O", "8j", 0.1985, 0.2057, 0.6981]], "relaxed_in": "r²SCAN+U (U = 3 eV on W)", "starting_structure": "a calculated one from the Alexandria database"}, "values": {"log_moment_slope_with_log_volume": 1.0, "hydrostatic_bulk_modulus_GPa": 158}, "ground_state": {"method": "r²SCAN+U", "program": "dft", "energy_above_hull_meV_per_atom": 81, "magnetic_order": "antiferromagnetic"}, "notes_on_the_results": {"notes": ["With 2% less and more volume (steps of 0.02 in ln V), and the shape and atoms relaxed, in the same magnetic order, the pressure changes by +3.25 and −3.06 GPa, which is a bulk modulus of 158 GPa. Each 1% of volume changes a by 0.33%, b by 0.33% and c by 0.34%, and the angles too.", "The integral of the spin density's size, which is 0.18 μB per atom, changes by −2.09% when squeezed and by +1.92% when stretched, so d ln m/d ln V is 1.00.", "The remaining notes are on the crystal's structure and ground state.", "Against the structure on which the magnetic orders were first compared, the lowest one's relaxation shifts atoms by up to 0.09 Å.", "The crystal comes out as a metal with its U, which suits insulators: a U favours moments, and an order of charges or orbitals that would open a gap can be missed."]}, "run_times": {"this_property": ["r²SCAN+U relaxation in a fixed cell, 7 runs (34 atoms, 224 k-points, spin-polarised): from 91 s (4 steps) to 13 min (7 steps) on 16 vCPUs, summing to 48 min."]}}